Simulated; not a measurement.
{"formula": "Ti2VTe4", "space_group": "Cm", "property": "altermagnetism and spin splitting", "method": {"name": "r²SCAN", "program": "dft", "known_error": "Its classing of a given order agreed with a second analysis for all 137 antiferromagnets in our tests, so it is as sure as the calculated order and structure."}, "notes": ["These values belong to the calculated collinear order, which may well not be the real one, and another order would have others.", "The values leave out spin–orbit coupling.", "The remaining notes are on the crystal's structure and ground state.", "r²SCAN can choose the wrong magnetic order, or give one to a crystal that really has none."], "caution": "The crystal's structure or ground state is in some doubt; see the notes after the results.", "structure": {"cell": {"a": 14.439, "b": 3.96, "c": 7.018, "beta": 118.48}, "sites": [["Ti", "2a", 0, 0, 0], ["Ti", "2a", 0.2417, 0, 0.2805], ["V", "2a", 0.496, 0, 0.5645], ["Te", "2a", 0.1318, 0, 0.8289], ["Te", "2a", 0.3627, 0, 0.7421], ["Te", "2a", 0.612, 0, 0.323], ["Te", "2a", 0.8785, 0, 0.2499]], "relaxed_in": "r²SCAN", "starting_structure": "a calculated one from the Materials Project"}, "values": {"is_altermagnet": false, "largest_spin_moment_within_a_sphere_μB": 2.33}, "ground_state": {"method": "r²SCAN", "program": "dft", "energy_above_hull_meV_per_atom": 28, "magnetic_order": "antiferromagnetic", "kind_of_order_is_decided_in_this_method": false}, "notes_on_the_results": {"notes": ["In the calculated order, spins are opposed in all of the Ti2–V pairs at 3.24 Å and in all of the Ti2–Ti2 pairs at 3.96 Å. An element's sites are numbered as they come in the structure. The real crystal's pattern can be another.", "It isn't an altermagnet, since a translation takes one spin's atoms to the other's, which makes the two spins' bands the same at every k-point. None of the orders that were searched is one.", "The remaining notes are on the crystal's structure and ground state.", "The crystal lies 28 meV per atom above another structure of this formula, one from the Materials Project in space group C2/m.", "The magnetic order is undecided, since the lowest states are too close to rank with confidence.", "In its magnetic order, a distortion strains the crystal by up to 0.4% and shifts atoms by up to 0.02 Å, which is averaged out in the structure that is given.", "Calculated moments can open a gap as narrow as this crystal's in one that is really a metal, as r²SCAN's do in TaSe₂, though a real gap may also be wider."]}}